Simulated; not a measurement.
{"formula": "LiV3O8", "space_group": "P2_1/m", "property": "relaxed structure and ground state", "method": {"name": "r²SCAN", "program": "dft", "in_general": "The crystal is relaxed with density functional theory in a plane-wave PAW code, using r²SCAN, a meta-GGA functional, with spin. DFT starts from a learned potential's guess (PET-MAD or PET-OMat) where that lies near the starting structure, and from the starting structure too where the guess goes far. A few collinear magnetic orders are tried wherever a moment survives, and the relaxation keeps the starting symmetry unless such an order lowers it. All this is at 0 K, for perfectly ordered crystals, without zero-point energy, spin–orbit coupling, a Hubbard U or long-range dispersion forces."}, "structure": {"cell": {"a": 6.687, "b": 3.547, "c": 11.736, "beta": 104.67}, "sites": [["Li", "2e", 0.1839, 0.25, 0.1818], ["V", "2e", 0.6964, 0.25, 0.0381], ["V", "2e", 0.7304, 0.25, 0.3069], ["V", "2e", 0.8691, 0.25, 0.5808], ["O", "2e", 0.0527, 0.25, 0.4286], ["O", "2e", 0.1809, 0.25, 0.6758], ["O", "2e", 0.3928, 0.25, 0.9589], ["O", "2e", 0.5043, 0.25, 0.22], ["O", "2e", 0.6695, 0.25, 0.4506], ["O", "2e", 0.7628, 0.25, 0.6884], ["O", "2e", 0.8224, 0.25, 0.938], ["O", "2e", 0.8738, 0.25, 0.1731]], "relaxed_in": "r²SCAN", "starting_structure": "a calculated one from the Materials Project", "before_relaxation": {"space_group": "P2_1/m", "cell": {"a": 6.658, "b": 3.557, "c": 11.718, "beta": 104.44}, "sites": [["Li", "2e", 0.1839, 0.25, 0.1822], ["V", "2e", 0.6966, 0.25, 0.0385], ["V", "2e", 0.7292, 0.25, 0.307], ["V", "2e", 0.8699, 0.25, 0.5809], ["O", "2e", 0.0508, 0.25, 0.4286], ["O", "2e", 0.1827, 0.25, 0.6751], ["O", "2e", 0.3929, 0.25, 0.9582], ["O", "2e", 0.5001, 0.25, 0.2186], ["O", "2e", 0.6666, 0.25, 0.4515], ["O", "2e", 0.764, 0.25, 0.691], ["O", "2e", 0.8253, 0.25, 0.9375], ["O", "2e", 0.8752, 0.25, 0.1745]]}}, "values": {"volume_Å3_per_atom": 11.22, "density_g_per_cm3": 3.55, "formation_energy_eV_per_atom": -2.503, "cohesive_energy_eV_per_atom": 5.7, "band_gap_eV": 1.89, "least_direct_gap_eV": 2.24, "magnetic_order": "none"}, "notes_on_the_results": {"notes": ["Relaxed LiV₃O₈: space group P2_1/m, 24 atoms in the primitive cell, 11.22 Å³ per atom, 3.55 g/cm³", "Neighbours: Li has 6 O at 2.05 to 2.31 Å [LiO₆ octahedron, uneven bonds, angles 77 to 104°]. V1 has 5 O at 1.61 to 2.01 Å [distorted VO₅ square pyramid]. V2 has 6 O (1 at 1.60 and 5 at 1.83 to 2.26 Å) [VO₆ octahedron, uneven bonds, angles 73 to 107°]. V3 has 6 O (4 at 1.60 to 1.86, 1 at 2.10 and 1 at 2.41 Å) [VO₆ octahedron, uneven bonds, angles 76 to 107°]. O1 has 4 V (2 at 1.86, 1 at 2.26 and 1 at 2.41 Å, the nearest two 145° apart). O2 has 3 V (2 at 1.86 and 1 at 2.10 Å, the nearest two 144° apart). O3 has 3 V (2 at 1.87 and 1 at 2.01 Å). O4 has 1 V at 1.60 Å and 1 Li at 2.07 Å. O5 has 2 V at 1.76 and 1.83 Å (120° apart). O6 and O7 have 1 V at 1.60 to 1.61 Å and 2 Li at 2.26 to 2.31 Å. O8 has 2 V at 1.72 and 2.04 Å and 1 Li at 2.05 Å. The shortest V–V distance is 3.11 Å, Li–V 3.27 Å and Li–Li 3.55 Å.", "Formation energy: −2.503 eV per atom, from bcc Li (space group Im-3m), bcc V (space group Im-3m) and O₂ molecules.", "Magnetism: no moments survive from a start with parallel spins.", "Band gap (r²SCAN): 1.89 eV, indirect, from a point near k = (0.49, 0.45, −0.48) to the zone-boundary point k = (0.5, 0, 0). The least direct gap is 2.24 eV, at a point near k = (0.3, 0, −0.17). Here k is in the reciprocal axes of the conventional cell."]}, "run_times": {"this_calculation": ["The learned potential PET-OMat, first guess at the structure, which DFT may not use (24 atoms): 15 s on 4 vCPUs (AMD EPYC).", "r²SCAN single point, 2 runs (24 atoms): 7 s (40 k-points, spin-polarised) and 8 s (144 k-points) on 16 vCPUs (AMD EPYC).", "r²SCAN relaxation (24 atoms, 40 k-points, 10 steps): 10 s on 16 vCPUs (AMD EPYC).", "r²SCAN single point with band energies, 2 runs (24 atoms, 40 k-points): 11 s (bands at 100 k-points) and 14 s (bands at 42 k-points) on 16 vCPUs (Intel Xeon).", "Together these used 14 vCPU-minutes."]}}